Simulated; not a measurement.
{"formula": "C6H3Cl2OTl", "space_group": "P2_1/c", "property": "point defect", "of": {"defect": "O vacancy"}, "method": {"name": "DD-RSH-CAM supercell at one k-point, with the atoms held where r²SCAN+rVV10 left them after a search in PBEsol, and corrected for its size", "program": "VASP 6.6.1, with our DFT code for the band gap and the permittivities, and pydefect 0.10.1 for the correction", "known_error": "Seven anion vacancies' levels were 0.2 eV from measured ones on average."}, "notes": ["The remaining notes are on the crystal's structure and ground state.", "The gap in r²SCAN+rVV10 is typically 20 to 30% too narrow, by our tests.", "With spin–orbit coupling a gap in r²SCAN+rVV10 is usually too narrow, so it needn't be nearer the real one than the gap without."], "caution": "Some of these results are doubtful; see the notes after them.", "structure": {"cell": {"a": 3.808, "b": 19.86, "c": 9.657, "beta": 94.3}, "sites": [["Tl", "4e", 0.24, 0.0747, 0.0988], ["H", "4e", 0.1439, 0.6797, 0.5725], ["H", "4e", 0.2098, 0.1124, 0.4858], ["H", "4e", 0.4064, 0.2311, 0.5197], ["C", "4e", 0.2848, 0.6643, 0.6691], ["C", "4e", 0.3582, 0.7107, 0.7741], ["C", "4e", 0.3549, 0.1275, 0.5816], ["C", "4e", 0.3863, 0.5963, 0.6866], ["C", "4e", 0.4293, 0.0803, 0.6851], ["C", "4e", 0.4622, 0.194, 0.6004], ["O", "4e", 0.3197, 0.5519, 0.5871], ["Cl", "4e", 0.2097, 0.7068, 0.2471], ["Cl", "4e", 0.282, 0.5021, 0.1583]], "relaxed_in": "r²SCAN+rVV10", "starting_structure": "a measured one from the Crystallography Open Database"}, "values": {"stable_charges": null, "transition_levels": null}, "ground_state": {"method": "r²SCAN+rVV10", "program": "our DFT code", "energy_above_hull_meV_per_atom": 339, "magnetic_order": "none"}, "notes_on_the_results": {"notes": ["Charges from +2 to −2 were calculated, in a supercell of 156 atoms whose images lie 10.6 Å apart. There, at one mean-value k-point, away from Γ, VASP relaxed nine defect structures with PBEsol, and then, with r²SCAN+rVV10, the best at each charge that the defect held. A relaxation stops, often at its first step in the second functional, once it is predicted to gain under 4 meV more in the first or 8 meV in the second, and that gain is counted. One that runs out of steps may have up to 50 meV left. The size correction (after Kumagai and Oba) uses a static permittivity taken as 4.3 to 5.6 by axis. In our DFT code's perturbation theory with r²SCAN a polar vibration is too near zero in frequency to fix the permittivity, and that vibration is taken as real and very soft.", "VASP then ran DD-RSH-CAM on five of the defect's structures and on the perfect cell, with the atoms held. Those are the states that were stable in r²SCAN or might become so, and the hybrid hasn't tested any other charge. The valence-band top is the perfect cell's highest level, moved by r²SCAN's step from its k-point to the true top, and the gap of 4.9 eV is DD-RSH-CAM's by our DFT code. These values leave out spin–orbit coupling, which narrows the ground state's gap by 0.20 eV. DD-RSH-CAM's share of exact exchange falls from 100% at short range to 29% at long range, which is the inverse of the crystal's electronic permittivity, and is half way between at 0.4 Å.", "Its levels in DD-RSH-CAM aren't settled, since not every run finished soundly.", "Counting from the valence-band top, the study from r²SCAN+rVV10's energies, in HSE06's gap of 3.8 eV, has (+1/0) at 0.17 eV; (0/−1) at 3.30 eV. That puts (+1/0) 3.61 eV and (0/−1) 0.48 eV below HSE06's conduction-band bottom.", "These further numbers aren't settled. By DD-RSH-CAM's own states, at +1, 0, −1 and −2, (+1/0) lies 0.94 eV above the valence-band top, and (0/−1) lies 0.86 eV below the conduction-band bottom."]}, "run_times": {"this_property": ["Our DFT code, r²SCAN DFPT permittivity and Born charges with their ground state (52 atoms, 16 k-points, further k-points of its own for the field's response): 2.6 min on 16 vCPUs (Intel Xeon).", "Our DFT code, RPA@r²SCAN dielectric matrix at one q-point with its ground state (52 atoms, 2 k-points, 3,038 empty bands, 100 eV screening cutoff): 6.1 min on 16 vCPUs (Intel Xeon).", "Our DFT code, DD-RSH-CAM single point (52 atoms, 10 k-points): 4.2 min on 32 vCPUs (Intel Xeon).", "Our DFT code, DD-RSH-CAM's screened stand-in single point with band energies (52 atoms, 10 k-points, bands at 5 k-points): 3.9 min on 32 vCPUs (Intel Xeon).", "Our DFT code, r²SCAN single point, 2 runs (52 atoms): 10 s (16 k-points) and 22 s (54 k-points) on 16 vCPUs (AMD EPYC).", "Our DFT code, r²SCAN single point with band energies, 4 runs (52 atoms): from 15 s (28 k-points, bands at 4 k-points) to 24 s (16 k-points, bands at 48 k-points) on 16 vCPUs (AMD EPYC), summing to 81 s.", "Our DFT code, HSE06 single point with band energies (52 atoms, 10 k-points, bands at 5 k-points): 3.8 min on 32 vCPUs (AMD EPYC).", "Our DFT code, r²SCAN DFPT Γ-point phonons, permittivity and Born charges with their ground state (52 atoms, 16 k-points, further k-points of its own for the field's response): 4.2 min on 16 vCPUs (AMD EPYC).", "pydefect, finite-size charge corrections, 15 runs: 2 to 4 s each on 4 vCPUs (AMD EPYC), summing to 43 s.", "Its runs, timed or not, include those on the perfect crystal, and the semilocal search for the defect's structures."]}}